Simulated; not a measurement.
{"material": "amorphous SiO₂/largely crystalline HfO₂ with an oxide layer of 75% Gd and 25% Ba", "family": "dipole layers between amorphous silica and largely crystalline hafnia", "design": {"dopant": "Ba", "codopant": "Gd", "share": 75}, "added_cations_1e14_per_cm2": {"Ba": 1.81, "Gd": 5.44}, "method": "Learned potentials made this structure. NEP89 quenched the two films, and PET-MAD relaxed them, and then, with every mass set to 25 u, melted the middle of the stack at 5000 K, held it at 3200 K for 4.5 ps, cooled it to 1400 K in 9 ps and then to 100 K, and relaxed it. r²SCAN in VASP at 420 eV (PAW, Γ point, dipole correction) then relaxed it for up to 12 steps, towards 0.12 eV/Å. Atoms tagged 0 stayed where the potentials put them, and those tagged 2 moved as one body. A threshold shift is the vacuum step of a blank, which is the same stack with a layer of HfO₂, less this stack's. The learned potential is poor for open 4f shells, so it melted Y in place of Gd, and only the DFT relaxation tells the two apart. There Gd is trivalent, with its 4f electrons held in the core, so their levels are left out of the gap. Our DFT code has no PAW file of Eu, Gd or Yb with 4f in the core, so VASP calculated these cells. The undoped ones are our DFT code's.", "check_against_measurements": "This method missed its check: for six elements, differences between mean shifts were 0.32 V off, where 0.25 was allowed and predicting no change gives 0.44. That supports a large change's direction, and not its size. The other quantities are unchecked. No measured shift was compared for Ba. Measured with Gd alone, in other stacks: about −0.35 V from a cap of unknown dose, though +0.11 V without the gate's silicon overlayer (Caraveo-Frescas et al., Applied Physics Letters, 2012).", "limits": "There is no silicon channel, gate metal or fixed charge, and the layer was put at the interface by hand. The potentials have no explicit long-range electrostatics. PET-MAD's energies favour large dipoles more than r²SCAN's do, so it probably exaggerates differences between layers. The slab's free faces can set its gap. The melt's height is fixed by an assumed volume for each oxide, which the added thickness mostly repeats.", "note": "This is one small glass. Its step scatters from glass to glass by 0.6 to 1.2 V, depending on the layer, so only the mean of many is a prediction. A state's shares are of its weight inside VASP's PAW spheres, and another division would give other shares.", "zero_of_the_shifts": "The blank only adds HfO₂ to HfO₂, which should shift nothing, yet its vacuum step lies 0.26 ± 0.05 V from that of the stack with no layer, for an unknown cause. So the zero of these shifts is unsure by about that much, and those from the blank were mostly more negative than the measured ones.", "threshold_shift_of_all_cells_V": {"mean": -0.857, "standard_error": 0.074, "cells": 128, "mean_from_the_stack_with_no_layer": -0.592}, "r2SCAN": {"vacuum_step_hafnia_less_silica_eV": -0.282, "slab_gap_eV": 3.879, "highest_filled_state_shares": {"O": 0.97, "Si": 0.01, "Hf": 0.0, "Gd": 0.02, "Ba": 0.01}, "lowest_empty_state_shares": {"O": 0.41, "Si": 0.24, "Hf": 0.19, "Gd": 0.13, "Ba": 0.03}, "threshold_shift_V": -1.056, "largest_force_left_eV_per_angstrom": 0.048, "dopants": {"Ba": {"effective_coordination_number": 5.76, "oxygen_bond_angstrom": 2.748, "share_of_its_oxygens_on_Si": 0.85, "share_of_its_oxygens_on_Hf": 0.15}, "Gd": {"effective_coordination_number": 5.35, "oxygen_bond_angstrom": 2.29, "share_of_its_oxygens_on_Si": 0.58, "share_of_its_oxygens_on_Hf": 0.5}}, "Si_O_Si_bridges": 39, "oxygens_on_one_Si": 19, "O_O_bonds": 0}, "structure_from_the_learned_potentials": {"cell_angstrom": [10.5, 10.5, 30.0], "elements": "O Si O O O O Si O O O Si O O O Si O O Si O Si O Si O O O Si O Si Si O Si Si O O O O Si O O O O O Si O O O O O Si Si Si Si O O O O O O O O Si O O Si Si Si O O Si O Si O Hf O O O Hf Hf Hf O O O Hf Hf O O O Hf Hf O O Hf O O O O Hf O O Hf Hf Hf O O O O O O Hf O Hf O O O O O Hf O Hf Hf O Hf O Hf O O O O O O Hf O Hf O O O O O Hf Hf O O O O O Gd Gd Gd O O O O O O Gd Ba O O O Gd O Ba Gd", "tags": "1010111101100101101110101000101111011100001000010010101001000001011011002222222111221221121211111221122211222111212121212121212122112212121112111111111111111111111", "positions_angstrom": [[5.602, 1.746, 13.512], [9.276, 6.598, 9.162], [1.859, 10.247, 11.104], [2.996, 5.014, 5.445], [8.844, 3.057, 10.508], [8.313, 8.759, 11.768], [8.831, 7.342, 17.399], [10.264, 10.088, 12.566], [1.563, 6.036, 7.176], [8.96, 6.351, 10.705], [0.977, 0.651, 12.328], [9.256, 2.443, 7.73], [2.486, 1.594, 9.17], [2.217, 0.201, 13.406], [8.118, 1.306, 7.619], [8.069, 0.845, 11.618], [4.206, 6.51, 12.389], [5.619, 5.34, 8.716], [4.158, 1.065, 11.198], [2.996, 0.442, 10.246], [4.61, 7.827, 18.937], [3.418, 9.474, 7.699], [0.952, 9.791, 17.418], [8.483, 7.932, 8.644], [3.791, 3.284, 12.643], [4.455, 5.193, 6.148], [5.246, 6.572, 5.786], [1.819, 4.564, 6.513], [4.919, 2.174, 12.096], [4.248, 5.209, 7.806], [2.384, 9.627, 14.595], [0.059, 3.089, 10.553], [9.005, 6.595, 13.28], [0.578, 4.203, 11.62], [0.328, 7.123, 9.109], [6.699, 6.913, 11.806], [8.669, 10.132, 12.54], [0.032, 4.522, 14.86], [0.644, 3.569, 9.017], [4.739, 2.2, 7.862], [10.146, 8.079, 6.734], [4.772, 8.794, 7.123], [8.275, 7.176, 11.977], [6.522, 4.073, 8.197], [7.016, 1.912, 6.585], [3.622, 9.763, 9.302], [6.17, 6.789, 8.244], [6.221, 2.591, 11.098], [5.922, 2.996, 7.106], [5.887, 7.631, 6.871], [7.596, 1.93, 10.522], [8.675, 8.676, 7.218], [0.488, 1.94, 13.387], [8.685, 10.321, 7.267], [0.489, 1.63, 10.966], [0.257, 4.085, 6.41], [2.465, 3.141, 7.034], [3.46, 8.398, 14.213], [2.119, 8.528, 7.552], [7.323, 1.287, 9.033], [10.026, 3.853, 7.863], [3.101, 0.407, 6.966], [5.366, 3.873, 5.846], [5.6, 5.764, 11.907], [0.922, 7.451, 7.615], [3.513, 6.785, 13.925], [6.147, 4.661, 12.926], [9.201, 5.213, 8.263], [2.807, 4.042, 17.289], [5.256, 5.33, 10.305], [3.167, 1.871, 7.714], [7.318, 8.254, 6.38], [9.715, 2.36, 23.025], [8.36, 9.364, 24.486], [3.11, 5.86, 24.496], [8.36, 5.859, 24.487], [9.728, 5.859, 23.018], [7.059, 4.107, 24.125], [9.728, 9.361, 23.017], [6.798, 3.864, 18.998], [4.366, 9.472, 20.909], [1.873, 9.322, 20.776], [1.813, 7.609, 24.125], [7.065, 7.61, 24.117], [4.159, 5.83, 20.775], [8.302, 0.624, 22.535], [5.91, 2.362, 24.554], [2.127, 0.93, 17.416], [0.41, 5.811, 19.061], [3.052, 4.102, 22.544], [4.008, 2.321, 20.892], [1.805, 0.612, 24.133], [1.35, 0.864, 19.435], [9.504, 9.316, 20.934], [3.909, 4.86, 18.2], [1.639, 7.408, 19.213], [3.009, 0.532, 20.47], [0.658, 2.36, 24.555], [5.581, 4.107, 22.741], [10.081, 3.831, 16.712], [3.288, 4.06, 20.198], [4.476, 5.86, 23.023], [0.332, 4.107, 22.742], [5.92, 5.865, 24.545], [7.893, 0.974, 16.413], [9.564, 4.206, 18.741], [3.064, 7.612, 22.541], [5.58, 0.614, 22.741], [4.464, 2.361, 23.032], [7.412, 7.024, 18.063], [0.439, 9.453, 19.319], [7.049, 5.963, 20.582], [5.921, 9.358, 24.547], [6.659, 1.017, 19.051], [5.591, 7.612, 22.729], [1.395, 4.85, 17.426], [7.058, 0.613, 24.124], [8.931, 2.339, 20.809], [4.475, 9.362, 23.025], [5.513, 9.683, 18.687], [3.101, 2.363, 24.514], [3.224, 7.771, 20.4], [8.302, 4.101, 22.536], [8.291, 4.206, 20.321], [0.668, 5.863, 24.549], [0.948, 8.906, 14.903], [3.109, 9.363, 24.497], [9.324, 0.114, 18.713], [0.332, 0.614, 22.742], [3.051, 0.624, 22.546], [8.191, 7.591, 20.43], [0.453, 1.983, 16.631], [1.807, 4.107, 24.132], [8.352, 2.362, 24.504], [7.028, 9.155, 20.084], [0.342, 7.611, 22.732], [4.346, 5.88, 14.931], [8.315, 7.612, 22.531], [8.213, 0.473, 20.251], [7.02, 2.411, 17.485], [8.165, 3.642, 16.295], [0.668, 9.357, 24.548], [1.507, 4.68, 20.223], [9.619, 7.736, 18.837], [9.804, 6.107, 16.942], [9.741, 10.427, 16.039], [1.692, 3.611, 13.713], [5.719, 5.932, 18.834], [9.612, 5.894, 20.792], [8.105, 10.269, 14.042], [2.993, 0.048, 15.809], [8.991, 8.347, 16.18], [3.772, 0.217, 18.608], [5.544, 2.344, 16.263], [0.017, 6.9, 14.825], [8.598, 3.639, 13.342], [2.972, 3.599, 15.735], [1.974, 6.226, 13.648], [5.853, 9.534, 16.845], [6.219, 0.3, 15.185], [2.756, 2.769, 18.31], [2.084, 6.14, 10.901], [4.964, 3.773, 14.648]]}, "structure_after_r2SCAN": {"cell_angstrom": [10.5, 10.5, 30.0], "elements": "O Si O O O O Si O O O Si O O O Si O O Si O Si O Si O O O Si O Si Si O Si Si O O O O Si O O O O O Si O O O O O Si Si Si Si O O O O O O O O Si O O Si Si Si O O Si O Si O Hf O O O Hf Hf Hf O O O Hf Hf O O O Hf Hf O O Hf O O O O Hf O O Hf Hf Hf O O O O O O Hf O Hf O O O O O Hf O Hf Hf O Hf O Hf O O O O O O Hf O Hf O O O O O Hf Hf O O O O O Gd Gd Gd O O O O O O Gd Ba O O O Gd O Ba Gd", "tags": "1010111101100101101110101000101111011100001000010010101001000001011011002222222111221221121211111221122211222111212121212121212122112212121112111111111111111111111", "positions_angstrom": [[5.582, 1.768, 13.432], [9.276, 6.598, 9.162], [1.82, 10.218, 11.056], [2.996, 5.014, 5.445], [8.823, 3.055, 10.468], [8.266, 8.737, 11.558], [8.819, 7.219, 17.225], [10.203, 9.984, 12.444], [1.563, 6.036, 7.176], [8.884, 6.284, 10.664], [0.868, 0.598, 12.234], [9.256, 2.443, 7.73], [2.486, 1.594, 9.17], [2.138, 0.307, 13.336], [8.118, 1.306, 7.619], [8.042, 0.852, 11.59], [4.173, 6.468, 12.32], [5.619, 5.34, 8.716], [4.153, 1.037, 11.174], [2.98, 0.426, 10.24], [4.573, 7.687, 18.747], [3.418, 9.474, 7.699], [0.992, 9.674, 17.234], [8.483, 7.932, 8.644], [3.773, 3.312, 12.511], [4.455, 5.193, 6.148], [5.246, 6.572, 5.786], [1.819, 4.564, 6.513], [4.901, 2.194, 12.022], [4.248, 5.209, 7.806], [2.379, 9.626, 14.437], [0.017, 3.063, 10.527], [8.949, 6.628, 13.207], [0.559, 4.135, 11.61], [0.328, 7.123, 9.109], [6.635, 6.939, 11.772], [8.604, 10.059, 12.423], [-0.007, 4.416, 14.729], [0.644, 3.569, 9.017], [4.739, 2.2, 7.862], [10.146, 8.079, 6.734], [4.772, 8.794, 7.123], [8.217, 7.171, 11.898], [6.522, 4.073, 8.197], [7.016, 1.912, 6.585], [3.622, 9.763, 9.302], [6.17, 6.789, 8.244], [6.197, 2.611, 11.03], [5.922, 2.996, 7.106], [5.887, 7.631, 6.871], [7.576, 1.939, 10.502], [8.675, 8.676, 7.218], [0.234, 1.836, 13.296], [8.685, 10.321, 7.267], [0.449, 1.587, 10.877], [0.257, 4.085, 6.41], [2.465, 3.141, 7.034], [3.445, 8.408, 14.003], [2.119, 8.528, 7.552], [7.323, 1.287, 9.033], [10.026, 3.853, 7.863], [3.101, 0.407, 6.966], [5.366, 3.873, 5.846], [5.579, 5.755, 11.875], [0.922, 7.451, 7.615], [3.472, 6.77, 13.83], [6.146, 4.655, 12.879], [9.201, 5.213, 8.263], [2.756, 3.906, 17.159], [5.235, 5.308, 10.286], [3.167, 1.871, 7.714], [7.318, 8.254, 6.38], [9.706, 2.19, 22.796], [8.351, 9.194, 24.256], [3.101, 5.69, 24.266], [8.351, 5.689, 24.258], [9.719, 5.689, 22.789], [7.05, 3.937, 23.895], [9.719, 9.191, 22.787], [6.822, 3.702, 18.823], [4.355, 9.313, 20.689], [1.881, 9.156, 20.55], [1.804, 7.439, 23.896], [7.056, 7.44, 23.887], [4.158, 5.675, 20.576], [8.293, 0.454, 22.306], [5.901, 2.192, 24.324], [2.125, 0.816, 17.264], [0.394, 5.683, 18.884], [3.043, 3.932, 22.315], [4.002, 2.156, 20.681], [1.796, 0.442, 23.903], [1.34, 0.703, 19.255], [9.514, 9.164, 20.712], [3.879, 4.707, 18.034], [1.628, 7.261, 18.988], [3.005, 0.373, 20.268], [0.649, 2.19, 24.325], [5.572, 3.938, 22.511], [10.043, 3.715, 16.565], [3.268, 3.909, 20.039], [4.467, 5.69, 22.793], [0.323, 3.937, 22.513], [5.911, 5.695, 24.316], [7.811, 0.85, 16.229], [9.568, 4.064, 18.565], [3.055, 7.442, 22.312], [5.571, 0.444, 22.511], [4.455, 2.191, 22.802], [7.395, 6.925, 17.873], [0.449, 9.294, 19.111], [7.07, 5.807, 20.382], [5.912, 9.188, 24.317], [6.658, 0.853, 18.874], [5.582, 7.442, 22.499], [1.352, 4.722, 17.255], [7.05, 0.443, 23.894], [8.926, 2.17, 20.578], [4.466, 9.192, 22.795], [5.494, 9.528, 18.548], [3.092, 2.193, 24.284], [3.2, 7.602, 20.184], [8.294, 3.931, 22.307], [8.298, 4.048, 20.127], [0.66, 5.694, 24.32], [0.962, 8.882, 14.724], [3.1, 9.193, 24.267], [9.317, -0.058, 18.481], [0.323, 0.444, 22.512], [3.042, 0.454, 22.316], [8.189, 7.438, 20.228], [0.46, 1.891, 16.456], [1.798, 3.937, 23.902], [8.343, 2.192, 24.275], [7.033, 9.003, 19.902], [0.334, 7.441, 22.503], [4.294, 5.902, 14.882], [8.306, 7.442, 22.302], [8.223, 0.305, 20.034], [6.985, 2.258, 17.338], [8.132, 3.498, 16.13], [0.659, 9.187, 24.318], [1.512, 4.584, 20.031], [9.619, 7.598, 18.652], [9.761, 5.956, 16.787], [9.707, 10.341, 15.87], [1.632, 3.411, 13.644], [5.71, 5.785, 18.636], [9.61, 5.75, 20.59], [8.003, 10.107, 13.905], [3.057, -0.003, 15.647], [9.017, 8.23, 16.019], [3.776, 0.106, 18.411], [5.468, 2.243, 16.19], [0.027, 6.824, 14.69], [8.507, 3.513, 13.326], [2.941, 3.463, 15.608], [1.958, 6.18, 13.54], [5.851, 9.349, 16.72], [6.09, 0.15, 15.05], [2.693, 2.639, 18.185], [2.158, 5.909, 10.802], [4.953, 3.764, 14.609]]}, "run_times": ["melt and quench of 2 cells with the learned potential PET-MAD, 64 runs (163 atoms): 2,073 to 5,103 s each on 4 vCPUs (AMD EPYC, Intel Xeon).", "r²SCAN relaxation in VASP, 128 runs (163 atoms): 1,079 to 4,768 s each on 16 vCPUs (AMD EPYC, Intel Xeon).", "HSE06 single point in VASP, 4 runs (163 atoms): 1,829 to 2,457 s each on 16 vCPUs (AMD EPYC, Intel Xeon)."]}